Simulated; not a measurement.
{"formula": "La3RhSi3", "space_group": "C2/m", "property": "magnetic ground state among collinear orders", "method": {"name": "r²SCAN", "program": "dft", "known_error": "On metals with no moment on V to Ni or in an f shell in our tests, it told rightly whether a magnet has a net moment or is an antiferromagnet in 4 of 7, gave moments to 7 of 18 that have no magnetic order, and made weak magnets' moments several times too large. Its competing phases and elements may have used any of our builds. Put on one zero, their energies agreed within 0.13 meV per atom in nine of ten, but about one magnetic run in fifty ended in another state."}, "notes": ["The moments are spins alone, and a site's is that within a sphere whose radius is about 0.4 of its atom's shortest bond.", "A label such as La1 counts that element's sites, in the structure's order.", "r²SCAN can give a metal moments that are too large, or that the real one lacks, and can choose the wrong order."], "caution": "Some of these results are doubtful; see the notes after them.", "values": {"magnetic_order": "antiferromagnetic", "kind_of_order_is_decided_in_this_method": true, "net_moment_μB_per_formula_unit": 0.0, "site_moments_μB": {"La1": [0.04, -0.04], "La2": [0.19, -0.19], "La3": [0.13, -0.13], "Rh": [0.04, -0.04]}, "list_of_orders": [{"order": "the ground state's order (spins opposed in none of the La2–La3 pairs at 3.80 Å, all at 3.83 Å and all of the La3–La3 pairs at 7.89 Å)", "energy_meV_per_magnetic_atom": -11.5}, {"order": "spins opposed in none of the La2–La3 pairs at 3.80 Å, all at 3.83 Å and none of the La3–La3 pairs at 7.89 Å", "energy_meV_per_magnetic_atom": -6.9}, {"order": "spins opposed in none of the La2–La3 pairs at 3.80 Å, none at 3.83 Å and all of the La3–La3 pairs at 7.89 Å", "energy_meV_per_magnetic_atom": -4.7}, {"order": "parallel spins", "energy_meV_per_magnetic_atom": 0}]}, "structure": {"cell": {"a": 11.589, "b": 4.357, "c": 14.115, "beta": 111.16}, "sites": [["La", "4i", 0.0198, 0, 0.382], ["La", "4i", 0.1062, 0, 0.9201], ["La", "4i", 0.2444, 0, 0.2249], ["Rh", "4i", 0.2624, 0, 0.5821], ["Si", "4i", 0.3415, 0, 0.4495], ["Si", "4i", 0.4032, 0, 0.9245], ["Si", "4i", 0.4414, 0, 0.7586]], "relaxed_in": "r²SCAN", "starting_structure": "a calculated one from the Open Quantum Materials Database"}, "ground_state": {"method": "r²SCAN", "program": "dft", "energy_above_hull_meV_per_atom": 47}, "notes_on_the_results": {"notes": ["By their coarse meshes of k-points, the list's energies can be several meV off.", "Spins are parallel out to 3.81 Å, and opposed in all of the La2–La3 pairs at 3.83 Å and in all of the La2–La2 pairs at 3.89 Å. The spins form (100) layers 1.6 to 2.3 Å apart, three up and three down.", "This is the lowest state found from 27 collinear starts. The list's distances and energies, per magnetic atom, are from rougher runs with fewer k-points, on the structure relaxed from parallel spins. With the two compared states relaxed and with the full k-points, this state lies 12.8 meV per magnetic atom below parallel spins. The list leaves out the state without moments, which lies at +39. The atoms that count as magnetic here are 2/3 of the La."]}}